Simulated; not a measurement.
{"formula": "CdZn3O4", "space_group": "Pmn2_1", "property": "point defect", "of": {"defect": "Al on Zn's site", "site": ["Zn", "2a", 0, 0.8226, 0.4986]}, "method": {"name": "HSE06 supercell at one k-point, with the atoms held where r²SCAN left them after a search in PBEsol, and corrected for its size", "program": "VASP 6.6.1, with our DFT code for the band gap and the permittivities, and pydefect 0.10.1 for the correction"}, "notes": ["Charges from +1 to −1 were calculated, in a supercell of 64 atoms whose images lie 10.3 Å apart. There, at one mean-value k-point, away from Γ, VASP relaxed eleven defect structures with PBEsol, and then, with r²SCAN, the best at each charge that the defect held. A relaxation stops, often at its first step in the second functional, once it is predicted to gain under 4 meV more in the first or 8 meV in the second, and that gain is counted. One that runs out of steps may have up to 50 meV left. The size correction (after Kumagai and Oba) uses a static permittivity of 9.7 to 10.6 by axis. Of two sites it is on the one that is lowest at a charge of +1, by 0.07 eV in PBEsol. Its other charges were started only there, and on another site its levels may differ.", "Only the nearest neighbours are listed, so longer bonds may be left out.", "A shallow level's depth isn't the hybrid's own, since the model takes its mass and permittivity from the study in r²SCAN.", "The remaining notes are on the crystal's structure and ground state.", "The gap of an oxide of Zn, Cd, In or tetravalent Sn in r²SCAN is often half the real one."], "caution": "Some of these results are doubtful; see the notes after them.", "structure": {"cell": {"a": 6.657, "b": 5.757, "c": 5.338}, "sites": [["Cd", "2a", 0, 0.1637, 0], ["Zn", "2a", 0, 0.8226, 0.4986], ["Zn", "4b", 0.2486, 0.3361, 0.5005], ["O", "2a", 0, 0.1585, 0.583], ["O", "2a", 0, 0.8025, 0.129], ["O", "4b", 0.2325, 0.6545, 0.6319]], "relaxed_in": "r²SCAN", "starting_structure": "a calculated one from the Alexandria database"}, "values": {"host_band_gap_eV": 1.99, "stable_charges": [1, 0], "further_charges_may_be_stable": true, "transition_levels": [{"charges": "+1/0", "above_valence_band_eV": 1.96, "below_conduction_band_eV": 0.02, "kind": "shallow donor"}]}, "ground_state": {"method": "r²SCAN", "program": "our DFT code", "energy_above_hull_meV_per_atom": 25, "magnetic_order": "none"}, "notes_on_the_results": {"notes": ["VASP then ran HSE06 on two of the defect's structures and on the perfect cell, with the atoms held. Those are the states that were stable in r²SCAN or might become so, and the hybrid hasn't tested any other charge. The valence-band top is the perfect cell's highest level, moved by r²SCAN's step from its k-point to the true top, and the gap of 2.0 eV is HSE06's by our DFT code.", "As the Fermi level rises through the gap, the defect's charge goes from +1 to 0. (+1/0) is shallow: no deeper state of its electron was found, and a hydrogen-like model with a calculated band mass of 0.17 free-electron masses binds it by roughly 0.023 eV. No negative state was found to be stable in the gap.", "Counting from the valence-band top, the study from r²SCAN's energies, in the same gap, has (+1/0) shallow, about 0.023 eV from the conduction-band bottom by a hydrogen-like model.", "At a charge of +1, it has 4 O at 1.79 Å, where Zn had 4 O at 1.96 to 1.99 Å.", "In HSE06 some of the charge is in a band at a charge of 0, so that state is left out.", "At a charge of −1 the extra electrons spread widely from each of the search's usual starting structures that settled in PBEsol, whose conduction band lies too low. So four distorted starting structures were relaxed again at a k-point where that band lies 1.00 eV higher. None gave a settled structure with those electrons localised in the gap. A DX centre isn't ruled out.", "These further numbers aren't settled. A state at a charge of 0 isn't counted, since some of the charge is in a band. If it is counted, then by HSE06's own states, at +1 and 0, (+1/0) lies 0.56 eV inside the conduction band. The energy of so spread an electron depends on the cell. At its one k-point, the perfect crystal's lowest empty level lies 0.94 eV above the conduction-band bottom, and the electron gains up to 0.16 eV by exchange with itself.", "The remaining notes are on the crystal's structure and ground state.", "Learned potentials relaxed some other structures of this formula and put them higher, and DFT didn't calculate them, so one may still be lower."], "on_the_method": {"known_error": "Twenty donors' levels were 0.13 eV from measured ones on average, but the eight deeper than 0.1 eV were 0.3 off and the worst 1.2."}}, "run_times": {"this_property": ["Our DFT code, r²SCAN single point (16 atoms, 48 k-points): 13 s on 4 vCPUs (Intel Xeon).", "Our DFT code, HSE06 single point (16 atoms, 90 k-points): 2.0 min on 16 vCPUs (Intel Xeon).", "Our DFT code, r²SCAN single point with band energies (16 atoms, 108 k-points, bands at 4 k-points): 26 s on 4 vCPUs (Intel Xeon).", "Our DFT code, r²SCAN DFPT Γ-point phonons, permittivity and Born charges with their ground state (16 atoms, 200 k-points, 990-point k-mesh for the density and further k-points of its own for the field's response): 4.9 min on 16 vCPUs (AMD EPYC).", "pydefect, finite-size charge corrections, 11 runs: 2 to 3 s each on 4 vCPUs (AMD EPYC), summing to 24 s.", "Its runs, timed or not, include those on the perfect crystal, and the semilocal search for the defect's structures."]}}